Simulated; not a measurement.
{"formula": "Na2CdGe2S6", "space_group": "Cc", "property": "relaxed structure and ground state", "method": {"name": "SCAN", "program": "VASP 6.6.1", "in_general": "The crystal is relaxed with density functional theory in VASP, a plane-wave PAW code, using SCAN, a meta-GGA functional, with spin. DFT starts from a learned potential's guess (PET-MAD or PET-OMat) where that lies near the starting structure, and from the starting structure too where the guess goes far. A few collinear magnetic orders are tried wherever a moment survives, and the relaxation keeps the starting symmetry unless such an order lowers it. All this is at 0 K, for perfectly ordered crystals, without zero-point energy, spin–orbit coupling, a Hubbard U or long-range dispersion forces. VASP gives the energies, forces and stresses, and our own optimiser moves the atoms and the cell, with the stress corrected for the finite cutoff."}, "structure": {"cell": {"a": 7.292, "b": 12.649, "c": 11.62, "beta": 98.61}, "sites": [["Na", "4a", 0, 0.0088, 0], ["Na", "4a", 0.1094, 0.3006, 0.6359], ["Cd", "4a", 0.169, 0.2506, 0.2898], ["Ge", "4a", 0.0433, 0.6391, 0.5116], ["Ge", "4a", 0.3561, 0.0235, 0.7638], ["S", "4a", 0.0943, 0.056, 0.2748], ["S", "4a", 0.115, 0.4329, 0.8462], ["S", "4a", 0.3062, 0.3414, 0.1272], ["S", "4a", 0.3478, 0.1871, 0.8159], ["S", "4a", 0.3711, 0.2816, 0.4844], ["S", "4a", 0.3905, -0.0015, 0.5744]], "relaxed_in": "SCAN", "starting_structure": "a measured one from the Crystallography Open Database", "before_relaxation": {"space_group": "Cc", "cell": {"a": 7.312, "b": 12.672, "c": 11.528, "beta": 98.87}, "sites": [["Na", "4a", 0, 0.0115, 0], ["Na", "4a", 0.1003, 0.3, 0.6318], ["Cd", "4a", 0.1667, 0.2487, 0.2923], ["Ge", "4a", 0.0409, 0.6372, 0.5148], ["Ge", "4a", 0.3569, 0.0246, 0.7662], ["S", "4a", 0.0958, 0.0547, 0.2756], ["S", "4a", 0.1126, 0.4341, 0.8487], ["S", "4a", 0.3017, 0.3436, 0.1314], ["S", "4a", 0.3496, 0.1869, 0.8219], ["S", "4a", 0.3713, 0.2794, 0.4874], ["S", "4a", 0.3872, 0.0006, 0.5772]]}}, "values": {"volume_Å3_per_atom": 24.08, "density_g_per_cm3": 3.11, "formation_energy_eV_per_atom": -0.805, "band_gap_eV": 2.68, "least_direct_gap_eV": 2.68, "magnetic_order": "none"}, "measured": ["Measured at an unlisted temperature: a = 7.312 Å, b = 12.672 Å, c = 11.528 Å and β = 98.87° (Li et al., Dalton Transactions, 2017; COD 7041835). The relaxed volume is 0.4% larger. In the measured cell, the relaxed fractional coordinates put every atom within 0.09 Å of its measured place."], "notes_on_the_results": {"notes": ["Relaxed Na₂CdGe₂S₆: space group Cc, 22 atoms in the primitive cell, 24.08 Å³ per atom, 3.11 g/cm³", "Neighbours: Na1 has 6 S at 2.81 to 3.24 Å. Na2 has 5 S at 2.79 to 3.00 Å. Cd has 4 S (1 at 2.52, 1 at 2.53 and 2 at 2.54 Å) [CdS₄ tetrahedron, angles 97 to 120°]. Ge1 and Ge2 have 4 S at 2.16 to 2.29 Å [GeS₄ tetrahedron, angles 98 to 115°]. S1 and S3 have 1 Ge at 2.18 Å, 1 Cd at 2.52 to 2.54 Å and 2 Na at 2.84 to 3.22 Å. S2 and S6 have 2 Ge at 2.26 to 2.29 Å (106 to 109° apart) and 2 Na at 2.85 to 3.24 Å. S4 has 1 Ge at 2.16 Å, 1 Cd at 2.53 Å (Ge–S–Cd 102°) and 1 Na at 2.89 Å. S5 has 1 Ge at 2.19 Å, 1 Cd at 2.54 Å and 2 Na at 2.79 and 2.81 Å. The shortest Cd–Ge distance is 3.51 Å, Ge–Ge 3.63 Å, Na–Ge 3.73 Å and Na–Cd 3.96 Å.", "Formation energy: −0.805 eV per atom, from bcc Na (space group Im-3m), hcp Cd (space group P6_3/mmc), Ge (space group Fd-3m) and orthorhombic S₈ (space group Fddd).", "Magnetism: no moments survive from a start with parallel spins.", "Band gap (SCAN): 2.68 eV, direct, at Γ."]}, "run_times": {"this_calculation": ["The learned potential PET-MAD, first guess at the structure, which DFT may not use (22 atoms): 12 s on 4 vCPUs (AMD EPYC).", "VASP, SCAN single point, 2 runs (22 atoms): 5.4 min (40 k-points) and 58 min (12 k-points, spin-polarised, light settings) on 16 vCPUs (Intel Xeon).", "The learned potential PET-OMat, finite-difference Hessian to precondition DFT's relaxation (22 atoms): 19 s on 4 vCPUs (AMD EPYC).", "VASP, SCAN relaxation (22 atoms, 12 k-points, 3 steps): 11 min on 16 vCPUs (AMD EPYC).", "VASP, SCAN single point with band energies (22 atoms, 24 k-points, bands at 58 k-points): 16 min on 16 vCPUs (Intel Xeon).", "Together these used 24 vCPU-hours."]}}